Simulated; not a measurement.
{"formula": "Cd3MnS4", "space_group": "P-43m", "property": "band gap", "method": {"name": "HSE06, without phonons or spin–orbit coupling", "program": "dft", "known_error": "In our tests on eight chalcogenides of divalent manganese, HSE06 missed the measured gap by 0.3 eV on average, and was about 1 eV too narrow in the one oxide."}, "notes": ["Whether the gap is direct is judged in the zone of the magnetic cell, which is twice as large as the crystal's primitive cell and folds its bands.", "The remaining notes are on the crystal's structure and ground state.", "r²SCAN+rVV10 can choose the wrong magnetic order, or give one to a crystal that really has none."], "structure": {"cell": {"a": 5.778}, "sites": [["Cd", "3c", 0, 0.5, 0.5], ["Mn", "1a", 0, 0, 0], ["S", "4e", 0.2413, 0.2413, 0.2413]], "relaxed_in": "r²SCAN+rVV10", "starting_structure": "a calculated one, made by putting other elements into a structure from the Materials Project or the Crystallography Open Database and relaxing it with the learned potential PET-OMat"}, "values": {"band_gap_eV": 2.34, "gap_type": "direct", "least_direct_gap_eV": 2.34}, "ground_state": {"method": "r²SCAN+rVV10", "program": "dft", "energy_above_hull_meV_per_atom": 13, "band_gap_eV": 1.53, "magnetic_order": "antiferromagnetic"}, "run_times": {"this_property": ["HSE06 single point (16 atoms, 16 k-points, spin-polarised): 24 s on 16 vCPUs (AMD EPYC)."]}}